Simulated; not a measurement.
{"title": "Infrared bands before and after a step. First ligand exchange, on α-cristobalite SiO₂(101) with 4.9 single silanols per nm²: SiMe₃(NMe₂) binds at O–H and loses NMe₂ as HNMe₂", "sort": "first ligand exchange", "process": "Steps of this sort occur in an inhibitor's adsorption for area-selective deposition. These molecules and this surface are one of many combinations that were calculated for comparison, and need not be a working process.", "equation": "O–H* + SiMe₃(NMe₂) → O–SiMe₃* + HNMe₂", "notation": "A star marks what is bound to the surface. Me is methyl and NMe₂ is dimethylamido.", "surface": "α-cristobalite SiO₂(101) with 4.9 single silanols per nm²", "molecules": ["SiMe₃(NMe₂), (dimethylamino)trimethylsilane (DMATMS)", "HNMe₂, dimethylamine"], "series": [{"series": "on several surfaces: SiMe₃(NMe₂) binds at X–H and loses NMe₂ as HNMe₂", "what_changes": "the surface", "here": "α-cristobalite SiO₂(101) with 4.9 single silanols per nm²"}, {"series": "on α-cristobalite SiO₂(101) with 4.9 single silanols per nm²: SiMe₃L binds at O–H and loses L as HL", "what_changes": "the ligand L", "here": "NMe₂"}, {"series": "on α-cristobalite SiO₂(101) with 4.9 single silanols per nm²: a precursor of Si binds at O–H and loses NMe₂ as HNMe₂", "what_changes": "the rest of the precursor", "here": "SiMe₃(NMe₂)"}, {"series": "on α-cristobalite SiO₂(101) with 4.9 single silanols per nm²: SiMe₃(NMe₂) binds at O–H and loses L as HL", "what_changes": "which ligand L reacts", "here": "NMe₂"}], "method": {"structures": "The slab was cut from the bulk crystal, with two sheets of tetrahedra. Its lowest layers are held at the bulk's places, and their cut bonds are capped with H. Its top was annealed with the learned potential PET-MAD-S 1.6, and r²SCAN+rVV10 then chose among several forms. The cell has r²SCAN+rVV10's own lattice constants. A learned potential (or in a few steps a rule) proposed the step's product, and r²SCAN+rVV10 in our DFT code relaxed it and the surface before the step. Lower forms may exist. The periodic cell is 12.86 by 12.86 Å at 99°, with about 10 Å of vacuum along z. For this record each method relaxed all but the 40 held atoms again, in that same cell, by our quasi-Newton optimiser on VASP's forces, to 0.015 eV/Å unless a doubt says otherwise.", "dft": "Plane-wave PAW DFT in VASP 6.6.1, with a cutoff of 520 eV, the Γ point alone, Gaussian smearing of 0.01 eV, a dipole correction, and no spin unless a note says so. A value is r²SCAN+rVV10's unless it names another method.", "vibrations": "Each method's force constants are from central differences of its forces, at ±0.03 Å, or ±0.015 Å for an H on C, N, O, F or another H. Only the atoms whose positions are listed move: the added and the reacting groups, some other groups whose bond to H the step stretches, shortens or turns, and some of the atoms that hold them. The others are held in place, and atoms that a translation of the slab relates share their constants.", "bands": "A band gathers nearby modes with one assignment, and gives their summed intensity and their mean wavenumber, weighted by the intensities of r²SCAN+rVV10's modes. Another method's modes, and those with every moving H replaced by D, are matched by overlap, and left out where that is poor. Modes under 300 cm⁻¹ aren't given, nor the slab's own, nor most that are dark because like groups move out of phase. A band's coupling is the kinetic energy that the held neighbours would have as free masses, as a share of its own. It's stated from 4%, where the band is less sure, and the band is left out from 8%, or from 30% for a ligand's own motion. Some that are given still lie among the slab's own phonons, and would mix with them.", "assignments": "Our code makes the assignments, by each bond's share of the potential energy and the bends' kinetic energies. Shares are rough for bends, and for bonds in a ring or a bridge, so a name with a share under half is unsure too. “On” lists a group's bonded neighbours, and a dash says nothing of a bond's order. Symmetric and antisymmetric compare a bridge's bonds to like atoms, and otherwise the like bonds of the atom that is named first. A skeletal bend changes the directions of the named atom's bonds to heavy atoms. Its share is scaled down above 1100 cm⁻¹, where such motion is mostly recoil. A group is called hydrogen-bonded if its H points towards a C, N, O or F within 2.2 Å, and weakly so within 2.6 Å. Those limits are 2.3 and 2.9 Å for a heavier chalcogen or halogen, and 1.8 and 2.05 Å for a hydride. A force constant is the Cartesian one between the bond's two atoms, along the bond, and not a valence one.", "intensities": "An intensity is the usual double-harmonic one, per mole of cells, for only the named directions of the field. The normal one is from the slope of the whole cell's dipole, so it includes the slab's screening, and is that for a field in the vacuum. That slope is found from the forces in fields of ±0.1 V/Å in PBEsol, and otherwise from the displacements. The in-plane one sums both directions, from PBEsol's Born charges by perturbation theory, with no dipole correction. These are rough on so few k-points, and what their sum misses zero by is taken off the slab's own heavy atoms. ", "anharmonicity": "“With anharmonicity” is an estimate for stretches of H, which takes each bond as a Morse oscillator whose exponent is from DFT's forces at ±0.06 Å, with one exponent for all of a carbon's H. It's rough for hydrogen-bonded groups."}, "known_errors": ["Against 27 measured bands of groups on oxides and nitrides, mostly as powders or films, r²SCAN+rVV10's wavenumbers (with anharmonicity for stretches of H, and otherwise harmonic) are a median 1.5% off, or 27 cm⁻¹, with 11 too high. 25 are within 6%, and the worst is 9% off. Of 24 differences of 20 cm⁻¹ or more between like bands, 19 have the right sign, and their median error is 60%. 2 more measured bands couldn't be matched with a calculated one. 1 hadn't finished, and couldn't turn the verdict. That missed our marks, which were a median of 2.5%, nine in ten within 6%, four signs in five, and differences to 50%.", "Intensities weren't checked on surfaces. In 21 measured bands of 8 small gases, r²SCAN+rVV10's are a median 18% off, and lie between 0.7 and 1.6 times the measured ones, which are themselves unsure by 10 to 20%.", "The former's intensities of over 10 km/mol changed by a median of under 1% (at most 87%).", "The former's intensities of over 10 km/mol changed by a median 3% (at most 25%).", "Wavenumbers are unscaled, and are for this one structure at rest, with its periodic images moving in phase. Overtones, Fermi resonances, line widths, temperature, other conformers and sites, and coupling to groups that are held are all left out."], "before_the_step": {"moving_atoms": "Si₄H₄O₄", "modes_given": "12 of 36", "bands": [{"assignment": "O–H stretch of weakly hydrogen-bonded OH on Si", "at": "O105 O106", "modes": 2, "harmonic_per_cm": {"r²SCAN+rVV10": 3773, "rev-vdW-DF2": 3623, "PBEsol": 3589, "HSE06-D3(BJ)": 3840}, "with_anharmonicity_per_cm": 3582, "harmonic_with_D_per_cm": 2748, "bond_Å": {"r²SCAN+rVV10": 0.964, "rev-vdW-DF2": 0.976, "PBEsol": 0.979, "HSE06-D3(BJ)": 0.96}, "force_constant_eV_per_Å2": 48.9, "hydrogen_bond": "2.55 Å from H to O"}, {"assignment": "O–H stretch of weakly hydrogen-bonded OH on Si", "at": "O98 O100", "modes": 2, "harmonic_per_cm": {"r²SCAN+rVV10": 3697, "rev-vdW-DF2": 3539, "PBEsol": 3492, "HSE06-D3(BJ)": 3777}, "with_anharmonicity_per_cm": 3499, "harmonic_with_D_per_cm": 2693, "bond_Å": {"r²SCAN+rVV10": 0.968, "rev-vdW-DF2": 0.981, "PBEsol": 0.985, "HSE06-D3(BJ)": 0.964}, "force_constant_eV_per_Å2": 47.1, "hydrogen_bond": "2.30 Å from H to O"}, {"assignment": "bend of OH on Si", "at": "O98 O100", "share_percent": 60, "mixed_with": "Si–O stretch of OH on Si (22%); motion of the slab's own bonds (18%)", "modes": 2, "harmonic_per_cm": {"r²SCAN+rVV10": 984, "rev-vdW-DF2": 976, "PBEsol": 991, "HSE06-D3(BJ)": 986}}, {"assignment": "Si–O stretch of OH on Si", "at": "O98 O100 O105 O106", "share_percent": 54, "mixed_with": "bend of OH on Si (26%); motion of the slab's own bonds (19%)", "modes": 6, "harmonic_per_cm": {"r²SCAN+rVV10": 916, "rev-vdW-DF2": 894, "PBEsol": 906, "HSE06-D3(BJ)": 925}, "range_per_cm": [890, 956], "by_field_per_cm": {"normal": 921, "in_plane": 913}, "harmonic_with_D_per_cm": 879, "bond_Å": {"r²SCAN+rVV10": 1.63, "rev-vdW-DF2": 1.645, "PBEsol": 1.641, "HSE06-D3(BJ)": 1.627}, "force_constant_eV_per_Å2": 26.3}], "strongest_left_out_for_their_coupling": ["torsion of OH on Si"], "agreement": "rev-vdW-DF2's wavenumbers lie a mean 2.9% below r²SCAN+rVV10's, and it agrees on the order of 2 of 2 pairs of bands 20 to 200 cm⁻¹ apart. PBEsol's wavenumbers lie a mean 2.7% below r²SCAN+rVV10's, and it agrees on the order of 2 of 2 pairs of bands 20 to 200 cm⁻¹ apart. HSE06-D3(BJ)'s wavenumbers lie a mean 1.3% above r²SCAN+rVV10's, and it agrees on the order of 2 of 2 pairs of bands 20 to 200 cm⁻¹ apart."}, "after_the_step": {"moving_atoms": "Si₅C₃H₁₂O₄", "modes_given": "36 of 72", "bands": [{"assignment": "O–H stretch of OH on Si", "at": "O106", "modes": 1, "harmonic_per_cm": {"r²SCAN+rVV10": 3817, "rev-vdW-DF2": 3687, "PBEsol": 3713, "HSE06-D3(BJ)": 3887}, "with_anharmonicity_per_cm": 3631, "harmonic_with_D_per_cm": 2779, "bond_Å": {"r²SCAN+rVV10": 0.962, "rev-vdW-DF2": 0.972, "PBEsol": 0.972, "HSE06-D3(BJ)": 0.958}, "force_constant_eV_per_Å2": 49.7}, {"assignment": "O–H stretch of weakly hydrogen-bonded OH on Si", "at": "O100 O105", "modes": 2, "harmonic_per_cm": {"r²SCAN+rVV10": 3776, "rev-vdW-DF2": 3640, "PBEsol": 3612, "HSE06-D3(BJ)": 3843}, "range_per_cm": [3772, 3781], "by_field_per_cm": {"normal": 3772, "in_plane": 3777}, "with_anharmonicity_per_cm": 3584, "harmonic_with_D_per_cm": 2750, "bond_Å": {"r²SCAN+rVV10": 0.963, "rev-vdW-DF2": 0.974, "PBEsol": 0.977, "HSE06-D3(BJ)": 0.96}, "force_constant_eV_per_Å2": 49.0, "hydrogen_bond": "2.54 Å from H to C or O"}, {"assignment": "antisymmetric C–H stretch of CH₃ on Si", "at": "C114 C118 C122", "modes": 6, "harmonic_per_cm": {"r²SCAN+rVV10": 3097, "rev-vdW-DF2": 3014, "PBEsol": 3039, "HSE06-D3(BJ)": 3126}, "range_per_cm": [3087, 3100], "with_anharmonicity_per_cm": 2970, "harmonic_with_D_per_cm": 2290, "normal_intensity_km_per_mol": {"r²SCAN+rVV10": 17, "rev-vdW-DF2": 16, "PBEsol": 8.9, "HSE06-D3(BJ)": 14}, "in_plane_intensity_km_per_mol": {"PBEsol": 15}, "bond_Å": {"r²SCAN+rVV10": 1.095, "rev-vdW-DF2": 1.103, "PBEsol": 1.104, "HSE06-D3(BJ)": 1.093}, "force_constant_eV_per_Å2": 30.0}, {"assignment": "symmetric C–H stretch of CH₃ on Si", "at": "C114 C118 C122", "modes": 3, "harmonic_per_cm": {"r²SCAN+rVV10": 3002, "rev-vdW-DF2": 2928, "PBEsol": 2933, "HSE06-D3(BJ)": 3031}, "range_per_cm": [2999, 3013], "with_anharmonicity_per_cm": 2875, "harmonic_with_D_per_cm": 2156, "normal_intensity_km_per_mol": {"r²SCAN+rVV10": 1.4, "rev-vdW-DF2": 1.7, "PBEsol": 1.1, "HSE06-D3(BJ)": 1.5}, "in_plane_intensity_km_per_mol": {"PBEsol": 9.8}, "bond_Å": {"r²SCAN+rVV10": 1.095, "rev-vdW-DF2": 1.103, "PBEsol": 1.104, "HSE06-D3(BJ)": 1.094}, "force_constant_eV_per_Å2": 30.0}, {"assignment": "antisymmetric deformation of CH₃ on Si", "at": "C114 C118 C122", "modes": 6, "harmonic_per_cm": {"r²SCAN+rVV10": 1454, "rev-vdW-DF2": 1413, "PBEsol": 1390, "HSE06-D3(BJ)": 1459}, "range_per_cm": [1431, 1469], "by_field_per_cm": {"normal": 1460, "in_plane": 1449}, "harmonic_with_D_per_cm": 1049, "normal_intensity_km_per_mol": {"r²SCAN+rVV10": 8.4, "rev-vdW-DF2": 8.2, "PBEsol": 10, "HSE06-D3(BJ)": 8.0}, "in_plane_intensity_km_per_mol": {"PBEsol": 9.0}}, {"assignment": "umbrella of CH₃ on Si", "at": "C114 C118 C122", "modes": 3, "harmonic_per_cm": {"r²SCAN+rVV10": 1267, "rev-vdW-DF2": 1237, "PBEsol": 1207, "HSE06-D3(BJ)": 1273}, "range_per_cm": [1258, 1279], "by_field_per_cm": {"normal": 1277, "in_plane": 1266}, "harmonic_with_D_per_cm": 1008, "normal_intensity_km_per_mol": {"r²SCAN+rVV10": 19, "rev-vdW-DF2": 16, "PBEsol": 20, "HSE06-D3(BJ)": 21}, "in_plane_intensity_km_per_mol": {"PBEsol": 120}}, {"assignment": "antisymmetric Si–O stretch of O on two Si", "at": "O98", "modes": 1, "harmonic_per_cm": {"r²SCAN+rVV10": 1083, "rev-vdW-DF2": 1046, "PBEsol": 1066, "HSE06-D3(BJ)": 1106}, "harmonic_with_D_per_cm": 1083, "bond_Å": {"r²SCAN+rVV10": 1.626, "rev-vdW-DF2": 1.638, "PBEsol": 1.633, "HSE06-D3(BJ)": 1.62}, "force_constant_eV_per_Å2": 25.6}, {"assignment": "Si–O stretch of OH on Si", "at": "O100 O105 O106", "share_percent": 63, "mixed_with": "motion of the slab's own bonds (22%)", "modes": 3, "harmonic_per_cm": {"r²SCAN+rVV10": 967, "rev-vdW-DF2": 943, "PBEsol": 953, "HSE06-D3(BJ)": 974}, "range_per_cm": [949, 976], "by_field_per_cm": {"normal": 961, "in_plane": 968}, "harmonic_with_D_per_cm": 940, "bond_Å": {"r²SCAN+rVV10": 1.624, "rev-vdW-DF2": 1.637, "PBEsol": 1.632, "HSE06-D3(BJ)": 1.621}, "force_constant_eV_per_Å2": 27.5}, {"assignment": "bend of OH on Si", "at": "O105 O106", "share_percent": 43, "mixed_with": "rock of CH₃ on Si (19%); Si–O stretch of OH on Si (19%)", "modes": 2, "harmonic_per_cm": {"r²SCAN+rVV10": 894, "rev-vdW-DF2": 876, "PBEsol": 878, "HSE06-D3(BJ)": 898}, "range_per_cm": [881, 899], "by_field_per_cm": {"normal": 898, "in_plane": 888}}, {"assignment": "rock of CH₃ on Si", "at": "C114 C118 C122", "share_percent": 48, "mixed_with": "bend of OH on Si (19%)", "modes": 4, "harmonic_per_cm": {"r²SCAN+rVV10": 874, "rev-vdW-DF2": 853, "PBEsol": 849, "HSE06-D3(BJ)": 880}, "range_per_cm": [852, 893], "by_field_per_cm": {"normal": 892, "in_plane": 871}, "harmonic_with_D_per_cm": 759}, {"assignment": "rock of CH₃ on Si", "at": "C114 C118 C122", "share_percent": 53, "mixed_with": "antisymmetric Si–C stretch of CH₃ on Si (29%)", "modes": 2, "harmonic_per_cm": {"r²SCAN+rVV10": 768, "rev-vdW-DF2": 751, "PBEsol": 745, "HSE06-D3(BJ)": 773}, "range_per_cm": [764, 772], "harmonic_with_D_per_cm": 629, "normal_intensity_km_per_mol": {"r²SCAN+rVV10": 1.3, "rev-vdW-DF2": 1.1, "PBEsol": 1.2, "HSE06-D3(BJ)": 1.5}}, {"assignment": "antisymmetric Si–C stretch of CH₃ on Si", "at": "C114 C118 C122", "share_percent": 41, "mixed_with": "rock of CH₃ on Si (37%)", "coupling_percent": 7, "modes": 1, "harmonic_per_cm": {"r²SCAN+rVV10": 694, "rev-vdW-DF2": 676, "PBEsol": 674, "HSE06-D3(BJ)": 696}, "normal_intensity_km_per_mol": {"r²SCAN+rVV10": 0.0, "rev-vdW-DF2": 0.5, "PBEsol": 0.0, "HSE06-D3(BJ)": 0.0}, "bond_Å": {"r²SCAN+rVV10": 1.861, "rev-vdW-DF2": 1.872, "PBEsol": 1.867, "HSE06-D3(BJ)": 1.862}, "force_constant_eV_per_Å2": 15.1}, {"assignment": "rock of CH₃ on Si", "at": "C114 C118 C122", "share_percent": 50, "mixed_with": "motion of the slab's own bonds (30%)", "coupling_percent": 19, "modes": 1, "harmonic_per_cm": {"r²SCAN+rVV10": 678, "rev-vdW-DF2": 665, "PBEsol": 653, "HSE06-D3(BJ)": 682}}, {"assignment": "symmetric Si–C stretch of CH₃ on Si", "at": "C114 C118 C122", "share_percent": 74, "coupling_percent": 9, "modes": 1, "harmonic_per_cm": {"r²SCAN+rVV10": 602, "rev-vdW-DF2": 581, "PBEsol": 586, "HSE06-D3(BJ)": 605}, "harmonic_with_D_per_cm": 546, "bond_Å": {"r²SCAN+rVV10": 1.861, "rev-vdW-DF2": 1.872, "PBEsol": 1.867, "HSE06-D3(BJ)": 1.862}, "force_constant_eV_per_Å2": 15.1}], "strongest_left_out_for_their_coupling": ["skeletal bend at Si on three C and O", "Si–C stretch of CH₃ on Si", "symmetric Si–O stretch of O on two Si", "torsion of OH on Si", "rock of CH₃ on Si"], "agreement": "rev-vdW-DF2's wavenumbers lie a mean 2.7% below r²SCAN+rVV10's, and it agrees on the order of 20 of 20 pairs of bands 20 to 200 cm⁻¹ apart. PBEsol's wavenumbers lie a mean 2.9% below r²SCAN+rVV10's, and it agrees on the order of 20 of 20 pairs of bands 20 to 200 cm⁻¹ apart. HSE06-D3(BJ)'s wavenumbers lie a mean 0.9% above r²SCAN+rVV10's, and it agrees on the order of 20 of 20 pairs of bands 20 to 200 cm⁻¹ apart."}, "difference_spectrum": {"about": "r²SCAN+rVV10's harmonic spectrum of the moving groups alone, after the step less before, for a field along the normal, with Gaussian lines 20 cm⁻¹ wide at half height. These are its largest peaks above 1150 cm⁻¹ that come from the bands given, each as the km/mol of one line of the same height. A band that only shifts makes a loss beside a gain, though one of the two can be too low or too weak to be listed. Gases aren't included. Nor are any groups that were held, whose intensities can change by as much or more, as an adsorbate screens or turns them.", "peaks": [{"per_cm": 3817, "mostly": "O–H stretch of OH on Si"}, {"per_cm": 3772, "mostly": "O–H stretch of weakly hydrogen-bonded OH on Si"}, {"per_cm": 3697, "mostly": "O–H stretch of weakly hydrogen-bonded OH on Si"}, {"per_cm": 3098, "gain": 16, "mostly": "antisymmetric C–H stretch of CH₃ on Si"}, {"per_cm": 3012, "gain": 1.3, "mostly": "symmetric C–H stretch of CH₃ on Si"}, {"per_cm": 1469, "gain": 5.8, "mostly": "antisymmetric deformation of CH₃ on Si"}, {"per_cm": 1445, "gain": 2.4, "mostly": "antisymmetric deformation of CH₃ on Si"}, {"per_cm": 1278, "gain": 17, "mostly": "umbrella of CH₃ on Si"}], "held_groups": "By PBEsol's forces in fields of ±0.1 V/Å, and with each bond as a local mode, the held bonds' stretches' summed normal intensity goes from 24 to 24 km/mol for 4 O–H."}, "run_times": ["r²SCAN+rVV10 relaxation in VASP, after a rough warm-up in PBEsol, 2 runs (112 to 124 atoms): 509 to 1,502 s each on 32 vCPUs (AMD EPYC).", "r²SCAN+rVV10 force constants and dipole derivatives by finite differences in VASP, after a rough warm-up in PBEsol, 13 runs (112 to 124 atoms): 931 to 7,108 s each on 32 vCPUs (AMD EPYC, Intel Xeon).", "rev-vdW-DF2 relaxation in VASP, after a rough warm-up in PBEsol, 2 runs (112 to 124 atoms): 1,349 to 1,598 s each on 16 vCPUs (AMD EPYC, Intel Xeon).", "rev-vdW-DF2 force constants and dipole derivatives by finite differences in VASP, after a rough warm-up in PBEsol, 11 runs (112 to 124 atoms): 891 to 6,999 s each on 16 vCPUs (AMD EPYC, Intel Xeon).", "PBEsol relaxation in VASP, after a rough warm-up in PBEsol, 2 runs (112 to 124 atoms): 649 to 1,207 s each on 16 vCPUs (AMD EPYC).", "PBEsol force constants and dipole derivatives by finite differences in VASP, after a rough warm-up in PBEsol, 11 runs (112 to 124 atoms): 547 to 2,634 s each on 16 vCPUs (AMD EPYC, Intel Xeon).", "PBEsol Born charges by perturbation theory in VASP, after a rough warm-up in PBEsol, 2 runs (112 to 124 atoms): 2,656 to 3,451 s each on 16 vCPUs (AMD EPYC, Intel Xeon).", "PBEsol forces in two fields along the normal in VASP, after a rough warm-up in PBEsol, 2 runs (112 to 124 atoms): 262 to 276 s each on 16 vCPUs (AMD EPYC).", "HSE06-D3(BJ) relaxation in VASP, after a rough warm-up in PBEsol, 2 runs (112 to 124 atoms): 5,213 to 6,829 s each on 32 vCPUs (AMD EPYC).", "HSE06-D3(BJ) force constants and dipole derivatives by finite differences in VASP, after a rough warm-up in PBEsol, 17 runs (112 to 124 atoms): 3,026 to 11,556 s each on 32 vCPUs (AMD EPYC, Intel Xeon)."]}